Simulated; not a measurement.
{"material": "amorphous Ho₀.₆Al₀.₄O₁.₅ on GaN", "family": "amorphous insulators on GaN and silicon carbide", "design": {"channel": "GaN", "host": "Ho", "guest": "Al", "share": 0.4, "nitrogen": 0}, "what": "one periodic stack of amorphous Ho₀.₆Al₀.₄O₁.₅ and GaN(0001), with two interfaces", "formula": "Al18Ga120Ho26H18N120O75", "method": "Quenched from the melt with the learned potential PET-MAD, and partly relaxed in r²SCAN (our DFT code) with the channel's inner planes held. The barriers use this stack's line-up, HSE06 edges for the channel, and dielectric-dependent PBE0 edges for the vibrating glass. The channel is two mirrored halves, whose backs are capped with hydrogen and face each other across a gap.", "check_against_measurements": {"summary": "Barriers for holes were compared with 18 photoemission values from three groups, mostly of simple oxides on GaN. A change of insulator within one group's values was 0.63 eV off, against 1.03 eV for predicting no change, but among the metal oxides alone it was hardly better than predicting no change. Barriers for electrons failed the same check (1.6 eV off, no better than no change), and oxynitrides, the interface's own dipole and the other properties are unchecked.", "properties": {"barrier for holes": {"bar": "missed, with an error in a change of 0.63 eV, where 0.5 was allowed and predicting no change gives 1.03", "least_change_taken_as_resolved": "0.65 eV"}}, "failed": {"barrier for electrons": "an error in a change of 1.63 eV, against a bar of 0.50 and 1.60 for predicting no change"}}, "known_limit": "Against 12 measured cases on GaN and SiC, ten of this method's conduction edges were within about 0.8 eV, as often high as low. MgO's was about 3 eV too low, and that of an oxide of Al and Ti 1.5 eV too high. So a change in the barrier for electrons between insulators was no better than predicting none. Where our DFT code holds a lanthanide's 4f shell in the core, it uses pslibrary's PAW files with an added f projector. That projector was set by agreement with VASP, so a repeat in VASP isn't wholly independent.", "caveats": ["The learned potential treated Ho as Y. DFT has Ho with its 4f shell in the core, so the edges leave out any 4f levels.", "By our own rule, a cell is partly crystallised if its cations' strongest Bragg peak is over half a perfect crystal's. Glassy ones have 0.15 to 0.4 of it, and some lie between.", "The hybrid's gaps of these glasses can miss those of real films by about 2 eV either way. Silica's is 9.9 eV against a measured 8.9 (Afanas'ev and Stesmans, 2000), and MgO's barriers on GaN are 2.3 eV for holes and 0.1 for electrons, against a measured 1.2 and 2.8 (Supardan and colleagues, 2019)."], "quench_ps": 13.8, "partly_crystallised": false, "strongest_bragg_peak_of_the_cations": 0.193, "barriers_ev": {"electrons": 1.547, "holes": 1.439}, "r2scan_gap_at_one_k_point_ev": 2.277, "largest_force_left_ev_angstrom": 0.053, "structure_from_learned_potential": {"lattice_angstrom": [[9.567, 5.524, 0.0], [-9.567, 5.524, 0.0], [0.0, 0.0, 46.428]], "sites_fractional": [["Ga", 0.0055, 0.5027, 0.606], ["Ga", 0.1669, 0.833, 0.6032], ["Ga", 0.0035, 0.9983, 0.6014], ["Ga", 0.161, 0.327, 0.607], ["Ga", 0.3358, 0.6706, 0.6036], ["Ga", 0.3347, 0.168, 0.6021], ["Ga", 0.4987, 0.5038, 0.6024], ["Ga", 0.6744, 0.8464, 0.6048], ["Ga", 0.4981, 0.0005, 0.6062], ["Ga", 0.6662, 0.3336, 0.606], ["Ga", 0.8308, 0.6661, 0.6062], ["Ga", 0.8319, 0.1732, 0.6035], ["N", 0.1679, 0.6685, 0.5902], ["N", 0.334, 0.0003, 0.59], ["N", 0.1688, 0.1691, 0.5897], ["N", 0.3273, 0.4981, 0.5913], ["N", 0.5036, 0.8378, 0.5909], ["N", 0.5025, 0.3363, 0.5906], ["N", 0.6681, 0.6732, 0.591], ["N", 0.8402, 0.0086, 0.5899], ["N", 0.6615, 0.1668, 0.591], ["N", 0.8341, 0.4995, 0.5922], ["N", 0.998, 0.8278, 0.5901], ["N", 0.0015, 0.3363, 0.5908], ["Ga", 0.1663, 0.6664, 0.5483], ["Ga", 0.3339, 0.9997, 0.5482], ["Ga", 0.1671, 0.1681, 0.548], ["Ga", 0.3315, 0.4991, 0.5488], ["Ga", 0.5008, 0.8343, 0.5487], ["Ga", 0.5011, 0.3338, 0.5483], ["Ga", 0.6677, 0.6682, 0.5488], ["Ga", 0.8338, 0.0011, 0.5481], ["Ga", 0.6654, 0.1665, 0.5487], ["Ga", 0.8337, 0.4998, 0.5495], ["Ga", 0.9994, 0.8316, 0.5481], ["Ga", 0.0008, 0.3341, 0.5489], ["N", 0.0, 0.5, 0.5346], ["N", 0.1667, 0.8333, 0.5346], ["N", 0.0, 0.0, 0.5346], ["N", 0.1667, 0.3333, 0.5346], ["N", 0.3333, 0.6667, 0.5346], ["N", 0.3333, 0.1667, 0.5346], ["N", 0.5, 0.5, 0.5346], ["N", 0.6667, 0.8333, 0.5346], ["N", 0.5, 0.0, 0.5346], ["N", 0.6667, 0.3333, 0.5346], ["N", 0.8333, 0.6667, 0.5346], ["N", 0.8333, 0.1667, 0.5346], ["Ga", 0.0, 0.5, 0.4924], ["Ga", 0.1667, 0.8333, 0.4924], ["Ga", 0.0, 0.0, 0.4924], ["Ga", 0.1667, 0.3333, 0.4924], ["Ga", 0.3333, 0.6667, 0.4924], ["Ga", 0.3333, 0.1667, 0.4924], ["Ga", 0.5, 0.5, 0.4924], ["Ga", 0.6667, 0.8333, 0.4924], ["Ga", 0.5, 0.0, 0.4924], ["Ga", 0.6667, 0.3333, 0.4924], ["Ga", 0.8333, 0.6667, 0.4924], ["Ga", 0.8333, 0.1667, 0.4924], ["N", 0.1667, 0.6667, 0.4787], ["N", 0.3333, 1.0, 0.4787], ["N", 0.1667, 0.1667, 0.4787], ["N", 0.3333, 0.5, 0.4787], ["N", 0.5, 0.8333, 0.4787], ["N", 0.5, 0.3333, 0.4787], ["N", 0.6667, 0.6667, 0.4787], ["N", 0.8333, 1.0, 0.4787], ["N", 0.6667, 0.1667, 0.4787], ["N", 0.8333, 0.5, 0.4787], ["N", 0.0, 0.8333, 0.4787], ["N", 1.0, 0.3333, 0.4787], ["Ga", 0.1667, 0.6667, 0.4365], ["Ga", 0.3333, 1.0, 0.4365], ["Ga", 0.1667, 0.1667, 0.4365], ["Ga", 0.3333, 0.5, 0.4365], ["Ga", 0.5, 0.8333, 0.4365], ["Ga", 0.5, 0.3333, 0.4365], ["Ga", 0.6667, 0.6667, 0.4365], ["Ga", 0.8333, 1.0, 0.4365], ["Ga", 0.6667, 0.1667, 0.4365], ["Ga", 0.8333, 0.5, 0.4365], ["Ga", 0.0, 0.8333, 0.4365], ["Ga", 1.0, 0.3333, 0.4365], ["N", 0.0, 0.5, 0.4227], ["N", 0.1667, 0.8333, 0.4227], ["N", 0.0, 0.0, 0.4227], ["N", 0.1667, 0.3333, 0.4227], ["N", 0.3333, 0.6667, 0.4227], ["N", 0.3333, 0.1667, 0.4227], ["N", 0.5, 0.5, 0.4227], ["N", 0.6667, 0.8333, 0.4227], ["N", 0.5, 0.0, 0.4227], ["N", 0.6667, 0.3333, 0.4227], ["N", 0.8333, 0.6667, 0.4227], ["N", 0.8333, 0.1667, 0.4227], ["Ga", 0.0, 0.5, 0.3806], ["Ga", 0.1667, 0.8333, 0.3806], ["Ga", 0.0, 0.0, 0.3806], ["Ga", 0.1667, 0.3333, 0.3806], ["Ga", 0.3333, 0.6667, 0.3806], ["Ga", 0.3333, 0.1667, 0.3806], ["Ga", 0.5, 0.5, 0.3806], ["Ga", 0.6667, 0.8333, 0.3806], ["Ga", 0.5, 0.0, 0.3806], ["Ga", 0.6667, 0.3333, 0.3806], ["Ga", 0.8333, 0.6667, 0.3806], ["Ga", 0.8333, 0.1667, 0.3806], ["N", 0.1667, 0.6667, 0.3668], ["N", 0.3333, 1.0, 0.3668], ["N", 0.1667, 0.1667, 0.3668], ["N", 0.3333, 0.5, 0.3668], ["N", 0.5, 0.8333, 0.3668], ["N", 0.5, 0.3333, 0.3668], ["N", 0.6667, 0.6667, 0.3668], ["N", 0.8333, 1.0, 0.3668], ["N", 0.6667, 0.1667, 0.3668], ["N", 0.8333, 0.5, 0.3668], ["N", 0.0, 0.8333, 0.3668], ["N", 1.0, 0.3333, 0.3668], ["H", 0.3333, 1.0, 0.3448], ["H", 0.1667, 0.1667, 0.3448], ["H", 0.3333, 0.5, 0.3448], ["H", 0.5, 0.8333, 0.3448], ["H", 0.6667, 0.6667, 0.3448], ["H", 0.6667, 0.1667, 0.3448], ["H", 0.8333, 0.5, 0.3448], ["H", 0.0, 0.8333, 0.3448], ["H", 1.0, 0.3333, 0.3448], ["Ga", 0.004, 0.5059, 0.9984], ["Ga", 0.1657, 0.8359, 0.9984], ["Ga", 0.003, 0.0066, 0.0016], ["Ga", 0.17, 0.3365, 0.002], ["Ga", 0.3328, 0.6622, 0.0005], ["Ga", 0.3378, 0.1703, 0.0032], ["Ga", 0.5038, 0.5008, 0.0012], ["Ga", 0.6704, 0.8399, 0.0001], ["Ga", 0.4942, 0.9996, 0.0013], ["Ga", 0.6684, 0.3388, 0.9977], ["Ga", 0.8341, 0.6693, 0.9966], ["Ga", 0.8332, 0.1742, 0.0023], ["N", 0.1691, 0.6705, 0.0126], ["N", 0.329, 0.999, 0.0153], ["N", 0.1689, 0.1697, 0.0153], ["N", 0.3369, 0.5011, 0.0152], ["N", 0.4997, 0.8328, 0.0134], ["N", 0.5057, 0.3362, 0.0146], ["N", 0.6702, 0.6722, 0.0129], ["N", 0.8353, 0.0063, 0.0144], ["N", 0.6629, 0.1688, 0.0134], ["N", 0.8364, 0.5051, 0.0127], ["N", 0.9986, 0.8357, 0.0126], ["N", 0.0034, 0.3393, 0.014], ["Ga", 0.1667, 0.6672, 0.0553], ["Ga", 0.3321, 0.999, 0.0565], ["Ga", 0.1668, 0.1669, 0.0568], ["Ga", 0.3342, 0.5004, 0.0566], ["Ga", 0.5, 0.833, 0.0557], ["Ga", 0.5017, 0.3339, 0.0563], ["Ga", 0.6681, 0.6677, 0.0553], ["Ga", 0.8335, 0.0005, 0.0563], ["Ga", 0.6656, 0.1675, 0.0558], ["Ga", 0.8337, 0.501, 0.0548], ["Ga", 0.9996, 0.8327, 0.0551], ["Ga", 0.0008, 0.3349, 0.0561], ["N", 0.0, 0.5, 0.0697], ["N", 0.1667, 0.8333, 0.0697], ["N", 0.0, 0.0, 0.0697], ["N", 0.1667, 0.3333, 0.0697], ["N", 0.3333, 0.6667, 0.0697], ["N", 0.3333, 0.1667, 0.0697], ["N", 0.5, 0.5, 0.0697], ["N", 0.6667, 0.8333, 0.0697], ["N", 0.5, 0.0, 0.0697], ["N", 0.6667, 0.3333, 0.0697], ["N", 0.8333, 0.6667, 0.0697], ["N", 0.8333, 0.1667, 0.0697], ["Ga", 0.0, 0.5, 0.1119], ["Ga", 0.1667, 0.8333, 0.1119], ["Ga", 0.0, 0.0, 0.1119], ["Ga", 0.1667, 0.3333, 0.1119], ["Ga", 0.3333, 0.6667, 0.1119], ["Ga", 0.3333, 0.1667, 0.1119], ["Ga", 0.5, 0.5, 0.1119], ["Ga", 0.6667, 0.8333, 0.1119], ["Ga", 0.5, 0.0, 0.1119], ["Ga", 0.6667, 0.3333, 0.1119], ["Ga", 0.8333, 0.6667, 0.1119], ["Ga", 0.8333, 0.1667, 0.1119], ["N", 0.1667, 0.6667, 0.1257], ["N", 0.3333, 1.0, 0.1257], ["N", 0.1667, 0.1667, 0.1257], ["N", 0.3333, 0.5, 0.1257], ["N", 0.5, 0.8333, 0.1257], ["N", 0.5, 0.3333, 0.1257], ["N", 0.6667, 0.6667, 0.1257], ["N", 0.8333, 1.0, 0.1257], ["N", 0.6667, 0.1667, 0.1257], ["N", 0.8333, 0.5, 0.1257], ["N", 0.0, 0.8333, 0.1257], ["N", 1.0, 0.3333, 0.1257], ["Ga", 0.1667, 0.6667, 0.1678], ["Ga", 0.3333, 1.0, 0.1678], ["Ga", 0.1667, 0.1667, 0.1678], ["Ga", 0.3333, 0.5, 0.1678], ["Ga", 0.5, 0.8333, 0.1678], ["Ga", 0.5, 0.3333, 0.1678], ["Ga", 0.6667, 0.6667, 0.1678], ["Ga", 0.8333, 1.0, 0.1678], ["Ga", 0.6667, 0.1667, 0.1678], ["Ga", 0.8333, 0.5, 0.1678], ["Ga", 0.0, 0.8333, 0.1678], ["Ga", 1.0, 0.3333, 0.1678], ["N", 0.0, 0.5, 0.1816], ["N", 0.1667, 0.8333, 0.1816], ["N", 0.0, 0.0, 0.1816], ["N", 0.1667, 0.3333, 0.1816], ["N", 0.3333, 0.6667, 0.1816], ["N", 0.3333, 0.1667, 0.1816], ["N", 0.5, 0.5, 0.1816], ["N", 0.6667, 0.8333, 0.1816], ["N", 0.5, 0.0, 0.1816], ["N", 0.6667, 0.3333, 0.1816], ["N", 0.8333, 0.6667, 0.1816], ["N", 0.8333, 0.1667, 0.1816], ["Ga", 0.0, 0.5, 0.2238], ["Ga", 0.1667, 0.8333, 0.2238], ["Ga", 0.0, 0.0, 0.2238], ["Ga", 0.1667, 0.3333, 0.2238], ["Ga", 0.3333, 0.6667, 0.2238], ["Ga", 0.3333, 0.1667, 0.2238], ["Ga", 0.5, 0.5, 0.2238], ["Ga", 0.6667, 0.8333, 0.2238], ["Ga", 0.5, 0.0, 0.2238], ["Ga", 0.6667, 0.3333, 0.2238], ["Ga", 0.8333, 0.6667, 0.2238], ["Ga", 0.8333, 0.1667, 0.2238], ["N", 0.1667, 0.6667, 0.2375], ["N", 0.3333, 1.0, 0.2375], ["N", 0.1667, 0.1667, 0.2375], ["N", 0.3333, 0.5, 0.2375], ["N", 0.5, 0.8333, 0.2375], ["N", 0.5, 0.3333, 0.2375], ["N", 0.6667, 0.6667, 0.2375], ["N", 0.8333, 1.0, 0.2375], ["N", 0.6667, 0.1667, 0.2375], ["N", 0.8333, 0.5, 0.2375], ["N", 0.0, 0.8333, 0.2375], ["N", 1.0, 0.3333, 0.2375], ["H", 0.3333, 1.0, 0.2595], ["H", 0.1667, 0.1667, 0.2595], ["H", 0.3333, 0.5, 0.2595], ["H", 0.5, 0.8333, 0.2595], ["H", 0.6667, 0.6667, 0.2595], ["H", 0.6667, 0.1667, 0.2595], ["H", 0.8333, 0.5, 0.2595], ["H", 0.0, 0.8333, 0.2595], ["H", 1.0, 0.3333, 0.2595], ["O", 0.1358, 0.3021, 0.647], ["O", 0.816, 0.1763, 0.6429], ["Ho", 0.2192, 0.4746, 0.8181], ["Al", 0.1034, 0.0899, 0.8457], ["O", 0.5781, 0.8324, 0.8738], ["Ho", 0.4923, 0.4159, 0.8355], ["O", 0.0006, 0.4912, 0.9585], ["O", 0.8644, 0.0463, 0.9121], ["Al", 0.1892, 0.1808, 0.9462], ["O", 0.8794, 0.7796, 0.7622], ["O", 0.3253, 0.1555, 0.9637], ["O", 0.7298, 0.8905, 0.8085], ["Al", 0.8442, 0.0412, 0.9483], ["O", 0.1799, 0.0465, 0.9234], ["Al", 0.2585, 0.1403, 0.7219], ["O", 0.9042, 0.4967, 0.7586], ["Al", 0.1068, 0.6421, 0.7137], ["O", 0.0549, 0.727, 0.8959], ["Ho", 0.4821, 0.8234, 0.9381], ["O", 0.1062, 0.4062, 0.8801], ["Ho", 0.8516, 0.6156, 0.8108], ["O", 0.3625, 0.6941, 0.8115], ["O", 0.0908, 0.4217, 0.7802], ["O", 0.6538, 0.3253, 0.6473], ["O", 0.8086, 0.6483, 0.6458], ["O", 0.3394, 0.6301, 0.9606], ["O", 0.3862, 0.4625, 0.8029], ["Ho", 0.7513, 0.5468, 0.7386], ["O", 0.4913, 0.5025, 0.6419], ["O", 0.7092, 0.385, 0.8314], ["O", 0.3302, 0.7177, 0.9007], ["O", 0.8171, 0.861, 0.698], ["Ho", 0.207, 0.4984, 0.6701], ["O", 0.3593, 0.3165, 0.7117], ["Ho", 0.9144, 0.0762, 0.6634], ["Al", 0.098, 0.8206, 0.8625], ["Al", 0.361, 0.4853, 0.9448], ["O", 0.4784, 0.9868, 0.6467], ["O", 0.688, 0.8907, 0.9608], ["O", 0.1194, 0.0681, 0.8092], ["Al", 0.3275, 0.832, 0.6594], ["O", 0.8353, 0.1885, 0.9615], ["Ho", 0.4553, 0.9504, 0.8713], ["O", 0.8215, 0.0746, 0.7607], ["O", 0.4624, 0.2534, 0.8022], ["O", 0.1678, 0.0303, 0.6922], ["Ho", 0.9903, 0.8685, 0.7195], ["Ho", 0.3429, 0.165, 0.8904], ["O", 0.8311, 0.6793, 0.9569], ["Al", 0.6383, 0.3206, 0.7948], ["Ho", 0.6989, 0.9318, 0.7246], ["Ho", 0.6365, 0.0115, 0.7916], ["O", 0.8344, 0.1331, 0.7015], ["O", 0.2566, 0.7687, 0.6944], ["Al", 0.6317, 0.2737, 0.8624], ["Al", 0.4476, 0.6684, 0.8853], ["O", 0.3812, 0.523, 0.863], ["O", 0.5028, 0.4849, 0.9619], ["Al", 0.8401, 0.3436, 0.9462], ["Ho", 0.3811, 0.8887, 0.737], ["O", 0.0863, 0.6538, 0.8055], ["Al", 0.0705, 0.5646, 0.7728], ["Ho", 0.2937, 0.0831, 0.7839], ["O", 0.286, 0.3292, 0.9154], ["Ho", 0.6489, 0.6903, 0.6663], ["Ho", 0.979, 0.8381, 0.9262], ["Ho", 0.7736, 0.8268, 0.8572], ["O", 0.1521, 0.9965, 0.8685], ["O", 0.3262, 0.1562, 0.6424], ["O", 0.9384, 0.0678, 0.8523], ["Ho", 0.9315, 0.9829, 0.783], ["O", 0.6857, 0.1495, 0.8668], ["O", 0.2441, 0.2594, 0.8564], ["O", 0.3302, 0.6891, 0.6432], ["O", 0.7122, 0.8821, 0.6437], ["Ho", 0.6585, 0.5415, 0.9248], ["O", 0.2503, 0.8275, 0.8477], ["Al", 0.471, 0.503, 0.7166], ["O", 0.2051, 0.3372, 0.9628], ["O", 0.3573, 0.0753, 0.7385], ["O", 0.9588, 0.6637, 0.7072], ["O", 0.7474, 0.3388, 0.7064], ["O", 0.1911, 0.8587, 0.6441], ["O", 0.6241, 0.5137, 0.6972], ["O", 0.4558, 0.1411, 0.8549], ["O", 0.6794, 0.4844, 0.7817], ["O", 0.1781, 0.6983, 0.7484], ["O", 0.3627, 0.9307, 0.7903], ["O", 0.5395, 0.8509, 0.7602], ["Ho", 0.4754, 0.3379, 0.6667], ["O", 0.1167, 0.0656, 0.7475], ["Al", 0.2662, 0.7816, 0.8121], ["Ho", 0.8535, 0.5024, 0.6702], ["O", 0.4856, 0.6093, 0.9178], ["O", 0.6615, 0.6314, 0.8288], ["O", 0.9477, 0.7793, 0.8419], ["O", 0.4429, 0.9669, 0.9631], ["O", 0.696, 0.3553, 0.9583], ["Ho", 0.8892, 0.1997, 0.8822], ["Al", 0.3103, 0.9995, 0.945], ["Al", 0.179, 0.006, 0.6551], ["O", 0.3967, 0.0099, 0.911], ["O", 0.1586, 0.8461, 0.9585], ["O", 0.5643, 0.5962, 0.7465], ["O", 0.7874, 0.7303, 0.8993], ["O", 0.6907, 0.218, 0.7769], ["O", 0.5779, 0.3704, 0.886], ["Al", 0.2473, 0.3794, 0.8817], ["O", 0.0233, 0.5133, 0.6456], ["O", 0.0265, 0.9889, 0.6408], ["Ho", 0.6607, 0.146, 0.6756], ["O", 0.0042, 0.0485, 0.9615], ["Ho", 0.8758, 0.2966, 0.738], ["Ho", 0.5479, 0.6713, 0.7892], ["Ho", 0.093, 0.5675, 0.9123], ["O", 0.06, 0.4696, 0.7063], ["O", 0.42, 0.5889, 0.6929], ["O", 0.8799, 0.3672, 0.9098], ["O", 0.5469, 0.9716, 0.7056]]}, "structure_after_r2scan": {"lattice_angstrom": [[9.567, 5.524, 0.0], [-9.567, 5.524, 0.0], [0.0, 0.0, 46.428]], "sites_fractional": [["Ga", 0.0025, 0.5, 0.6062], ["Ga", 0.1652, 0.8309, 0.6033], ["Ga", 0.0027, 0.9973, 0.6013], ["Ga", 0.1604, 0.3263, 0.6069], ["Ga", 0.3334, 0.6678, 0.6039], ["Ga", 0.3337, 0.1666, 0.602], ["Ga", 0.4974, 0.5006, 0.6025], ["Ga", 0.6718, 0.8418, 0.6044], ["Ga", 0.4956, 0.9974, 0.6065], ["Ga", 0.6643, 0.3309, 0.6061], ["Ga", 0.8288, 0.6629, 0.6065], ["Ga", 0.8301, 0.1701, 0.6037], ["N", 0.1659, 0.6664, 0.5903], ["N", 0.3323, 0.9982, 0.59], ["N", 0.1678, 0.1677, 0.5896], ["N", 0.3271, 0.4971, 0.5912], ["N", 0.5014, 0.8353, 0.5911], ["N", 0.5014, 0.334, 0.5904], ["N", 0.6667, 0.6701, 0.5909], ["N", 0.8384, 0.0057, 0.59], ["N", 0.6595, 0.164, 0.5911], ["N", 0.832, 0.4971, 0.5922], ["N", 0.9964, 0.8259, 0.5904], ["N", 0.9993, 0.3338, 0.5908], ["Ga", 0.166, 0.6661, 0.5485], ["Ga", 0.3338, 0.9995, 0.5483], ["Ga", 0.167, 0.1681, 0.548], ["Ga", 0.3315, 0.4991, 0.5489], ["Ga", 0.5003, 0.8341, 0.5489], ["Ga", 0.5011, 0.3335, 0.5483], ["Ga", 0.6675, 0.6677, 0.5488], ["Ga", 0.8338, 0.0011, 0.5482], ["Ga", 0.665, 0.1662, 0.5489], ["Ga", 0.8334, 0.4995, 0.5496], ["Ga", 0.9991, 0.8312, 0.5483], ["Ga", 0.0005, 0.3339, 0.549], ["N", 0.0, 0.5, 0.5346], ["N", 0.1667, 0.8333, 0.5346], ["N", 0.0, 0.0, 0.5346], ["N", 0.1667, 0.3333, 0.5346], ["N", 0.3333, 0.6667, 0.5346], ["N", 0.3333, 0.1667, 0.5346], ["N", 0.5, 0.5, 0.5346], ["N", 0.6667, 0.8333, 0.5346], ["N", 0.5, 0.0, 0.5346], ["N", 0.6667, 0.3333, 0.5346], ["N", 0.8333, 0.6667, 0.5346], ["N", 0.8333, 0.1667, 0.5346], ["Ga", 0.0, 0.5, 0.4924], ["Ga", 0.1667, 0.8333, 0.4924], ["Ga", 0.0, 0.0, 0.4924], ["Ga", 0.1667, 0.3333, 0.4924], ["Ga", 0.3333, 0.6667, 0.4924], ["Ga", 0.3333, 0.1667, 0.4924], ["Ga", 0.5, 0.5, 0.4924], ["Ga", 0.6667, 0.8333, 0.4924], ["Ga", 0.5, 0.0, 0.4924], ["Ga", 0.6667, 0.3333, 0.4924], ["Ga", 0.8333, 0.6667, 0.4924], ["Ga", 0.8333, 0.1667, 0.4924], ["N", 0.1667, 0.6667, 0.4787], ["N", 0.3333, 1.0, 0.4787], ["N", 0.1667, 0.1667, 0.4787], ["N", 0.3333, 0.5, 0.4787], ["N", 0.5, 0.8333, 0.4787], ["N", 0.5, 0.3333, 0.4787], ["N", 0.6667, 0.6667, 0.4787], ["N", 0.8333, 1.0, 0.4787], ["N", 0.6667, 0.1667, 0.4787], ["N", 0.8333, 0.5, 0.4787], ["N", 0.0, 0.8333, 0.4787], ["N", 1.0, 0.3333, 0.4787], ["Ga", 0.1667, 0.6667, 0.4365], ["Ga", 0.3333, 1.0, 0.4365], ["Ga", 0.1667, 0.1667, 0.4365], ["Ga", 0.3333, 0.5, 0.4365], ["Ga", 0.5, 0.8333, 0.4365], ["Ga", 0.5, 0.3333, 0.4365], ["Ga", 0.6667, 0.6667, 0.4365], ["Ga", 0.8333, 1.0, 0.4365], ["Ga", 0.6667, 0.1667, 0.4365], ["Ga", 0.8333, 0.5, 0.4365], ["Ga", 0.0, 0.8333, 0.4365], ["Ga", 1.0, 0.3333, 0.4365], ["N", 0.0, 0.5, 0.4227], ["N", 0.1667, 0.8333, 0.4227], ["N", 0.0, 0.0, 0.4227], ["N", 0.1667, 0.3333, 0.4227], ["N", 0.3333, 0.6667, 0.4227], ["N", 0.3333, 0.1667, 0.4227], ["N", 0.5, 0.5, 0.4227], ["N", 0.6667, 0.8333, 0.4227], ["N", 0.5, 0.0, 0.4227], ["N", 0.6667, 0.3333, 0.4227], ["N", 0.8333, 0.6667, 0.4227], ["N", 0.8333, 0.1667, 0.4227], ["Ga", 0.0, 0.5, 0.3806], ["Ga", 0.1667, 0.8333, 0.3806], ["Ga", 0.0, 0.0, 0.3806], ["Ga", 0.1667, 0.3333, 0.3806], ["Ga", 0.3333, 0.6667, 0.3806], ["Ga", 0.3333, 0.1667, 0.3806], ["Ga", 0.5, 0.5, 0.3806], ["Ga", 0.6667, 0.8333, 0.3806], ["Ga", 0.5, 0.0, 0.3806], ["Ga", 0.6667, 0.3333, 0.3806], ["Ga", 0.8333, 0.6667, 0.3806], ["Ga", 0.8333, 0.1667, 0.3806], ["N", 0.1667, 0.6667, 0.3668], ["N", 0.3333, 1.0, 0.3668], ["N", 0.1667, 0.1667, 0.3668], ["N", 0.3333, 0.5, 0.3668], ["N", 0.5, 0.8333, 0.3668], ["N", 0.5, 0.3333, 0.3668], ["N", 0.6667, 0.6667, 0.3668], ["N", 0.8333, 1.0, 0.3668], ["N", 0.6667, 0.1667, 0.3668], ["N", 0.8333, 0.5, 0.3668], ["N", 0.0, 0.8333, 0.3668], ["N", 1.0, 0.3333, 0.3668], ["H", 0.3333, 1.0, 0.3448], ["H", 0.1667, 0.1667, 0.3448], ["H", 0.3333, 0.5, 0.3448], ["H", 0.5, 0.8333, 0.3448], ["H", 0.6667, 0.6667, 0.3448], ["H", 0.6667, 0.1667, 0.3448], ["H", 0.8333, 0.5, 0.3448], ["H", 0.0, 0.8333, 0.3448], ["H", 1.0, 0.3333, 0.3448], ["Ga", 0.004, 0.5036, 0.9976], ["Ga", 0.165, 0.8331, 0.9984], ["Ga", 0.0025, 0.004, 0.0015], ["Ga", 0.1699, 0.3337, 0.0017], ["Ga", 0.3328, 0.6594, 0.0004], ["Ga", 0.3378, 0.1677, 0.0027], ["Ga", 0.5038, 0.4983, 0.0009], ["Ga", 0.6697, 0.8376, 0.9999], ["Ga", 0.4935, 0.9965, 0.0007], ["Ga", 0.6689, 0.3366, 0.9972], ["Ga", 0.8335, 0.6669, 0.9964], ["Ga", 0.833, 0.1719, 0.002], ["N", 0.1689, 0.6676, 0.0124], ["N", 0.3292, 0.9968, 0.0151], ["N", 0.1689, 0.1672, 0.0151], ["N", 0.3367, 0.4982, 0.0151], ["N", 0.4995, 0.8305, 0.0133], ["N", 0.5059, 0.3337, 0.0143], ["N", 0.6698, 0.6702, 0.0127], ["N", 0.8349, 0.0042, 0.0142], ["N", 0.6626, 0.1664, 0.0131], ["N", 0.8368, 0.503, 0.0123], ["N", 0.9981, 0.8334, 0.0126], ["N", 0.0033, 0.3373, 0.0137], ["Ga", 0.1665, 0.6667, 0.0551], ["Ga", 0.3322, 0.9988, 0.0563], ["Ga", 0.1669, 0.1667, 0.0566], ["Ga", 0.3341, 0.5, 0.0565], ["Ga", 0.4999, 0.8328, 0.0556], ["Ga", 0.5017, 0.3336, 0.0561], ["Ga", 0.668, 0.6674, 0.0552], ["Ga", 0.8334, 0.0004, 0.0562], ["Ga", 0.6653, 0.1672, 0.0555], ["Ga", 0.8338, 0.5007, 0.0547], ["Ga", 0.9994, 0.8324, 0.0551], ["Ga", 0.0009, 0.3349, 0.0559], ["N", 0.0, 0.5, 0.0697], ["N", 0.1667, 0.8333, 0.0697], ["N", 0.0, 0.0, 0.0697], ["N", 0.1667, 0.3333, 0.0697], ["N", 0.3333, 0.6667, 0.0697], ["N", 0.3333, 0.1667, 0.0697], ["N", 0.5, 0.5, 0.0697], ["N", 0.6667, 0.8333, 0.0697], ["N", 0.5, 0.0, 0.0697], ["N", 0.6667, 0.3333, 0.0697], ["N", 0.8333, 0.6667, 0.0697], ["N", 0.8333, 0.1667, 0.0697], ["Ga", 0.0, 0.5, 0.1119], ["Ga", 0.1667, 0.8333, 0.1119], ["Ga", 0.0, 0.0, 0.1119], ["Ga", 0.1667, 0.3333, 0.1119], ["Ga", 0.3333, 0.6667, 0.1119], ["Ga", 0.3333, 0.1667, 0.1119], ["Ga", 0.5, 0.5, 0.1119], ["Ga", 0.6667, 0.8333, 0.1119], ["Ga", 0.5, 0.0, 0.1119], ["Ga", 0.6667, 0.3333, 0.1119], ["Ga", 0.8333, 0.6667, 0.1119], ["Ga", 0.8333, 0.1667, 0.1119], ["N", 0.1667, 0.6667, 0.1257], ["N", 0.3333, 1.0, 0.1257], ["N", 0.1667, 0.1667, 0.1257], ["N", 0.3333, 0.5, 0.1257], ["N", 0.5, 0.8333, 0.1257], ["N", 0.5, 0.3333, 0.1257], ["N", 0.6667, 0.6667, 0.1257], ["N", 0.8333, 1.0, 0.1257], ["N", 0.6667, 0.1667, 0.1257], ["N", 0.8333, 0.5, 0.1257], ["N", 0.0, 0.8333, 0.1257], ["N", 1.0, 0.3333, 0.1257], ["Ga", 0.1667, 0.6667, 0.1678], ["Ga", 0.3333, 1.0, 0.1678], ["Ga", 0.1667, 0.1667, 0.1678], ["Ga", 0.3333, 0.5, 0.1678], ["Ga", 0.5, 0.8333, 0.1678], ["Ga", 0.5, 0.3333, 0.1678], ["Ga", 0.6667, 0.6667, 0.1678], ["Ga", 0.8333, 1.0, 0.1678], ["Ga", 0.6667, 0.1667, 0.1678], ["Ga", 0.8333, 0.5, 0.1678], ["Ga", 0.0, 0.8333, 0.1678], ["Ga", 1.0, 0.3333, 0.1678], ["N", 0.0, 0.5, 0.1816], ["N", 0.1667, 0.8333, 0.1816], ["N", 0.0, 0.0, 0.1816], ["N", 0.1667, 0.3333, 0.1816], ["N", 0.3333, 0.6667, 0.1816], ["N", 0.3333, 0.1667, 0.1816], ["N", 0.5, 0.5, 0.1816], ["N", 0.6667, 0.8333, 0.1816], ["N", 0.5, 0.0, 0.1816], ["N", 0.6667, 0.3333, 0.1816], ["N", 0.8333, 0.6667, 0.1816], ["N", 0.8333, 0.1667, 0.1816], ["Ga", 0.0, 0.5, 0.2238], ["Ga", 0.1667, 0.8333, 0.2238], ["Ga", 0.0, 0.0, 0.2238], ["Ga", 0.1667, 0.3333, 0.2238], ["Ga", 0.3333, 0.6667, 0.2238], ["Ga", 0.3333, 0.1667, 0.2238], ["Ga", 0.5, 0.5, 0.2238], ["Ga", 0.6667, 0.8333, 0.2238], ["Ga", 0.5, 0.0, 0.2238], ["Ga", 0.6667, 0.3333, 0.2238], ["Ga", 0.8333, 0.6667, 0.2238], ["Ga", 0.8333, 0.1667, 0.2238], ["N", 0.1667, 0.6667, 0.2375], ["N", 0.3333, 1.0, 0.2375], ["N", 0.1667, 0.1667, 0.2375], ["N", 0.3333, 0.5, 0.2375], ["N", 0.5, 0.8333, 0.2375], ["N", 0.5, 0.3333, 0.2375], ["N", 0.6667, 0.6667, 0.2375], ["N", 0.8333, 1.0, 0.2375], ["N", 0.6667, 0.1667, 0.2375], ["N", 0.8333, 0.5, 0.2375], ["N", 0.0, 0.8333, 0.2375], ["N", 1.0, 0.3333, 0.2375], ["H", 0.3333, 1.0, 0.2595], ["H", 0.1667, 0.1667, 0.2595], ["H", 0.3333, 0.5, 0.2595], ["H", 0.5, 0.8333, 0.2595], ["H", 0.6667, 0.6667, 0.2595], ["H", 0.6667, 0.1667, 0.2595], ["H", 0.8333, 0.5, 0.2595], ["H", 0.0, 0.8333, 0.2595], ["H", 1.0, 0.3333, 0.2595], ["O", 0.1387, 0.3071, 0.6464], ["O", 0.8079, 0.1625, 0.6429], ["Ho", 0.2172, 0.4659, 0.8197], ["Al", 0.0994, 0.0783, 0.8453], ["O", 0.5742, 0.8222, 0.873], ["Ho", 0.4847, 0.4034, 0.8358], ["O", 0.0014, 0.4863, 0.9576], ["O", 0.8644, 0.0441, 0.9118], ["Al", 0.186, 0.1729, 0.9459], ["O", 0.8666, 0.7831, 0.7564], ["O", 0.3235, 0.149, 0.9633], ["O", 0.7296, 0.879, 0.8079], ["Al", 0.8427, 0.0357, 0.948], ["O", 0.1759, 0.0377, 0.9232], ["Al", 0.2582, 0.1319, 0.7225], ["O", 0.9092, 0.4913, 0.7542], ["Al", 0.098, 0.6311, 0.7152], ["O", 0.0525, 0.717, 0.8964], ["Ho", 0.4785, 0.8148, 0.938], ["O", 0.1025, 0.3973, 0.8779], ["Ho", 0.8411, 0.5898, 0.818], ["O", 0.3529, 0.6822, 0.8114], ["O", 0.0833, 0.4139, 0.7837], ["O", 0.6513, 0.3203, 0.6472], ["O", 0.8038, 0.6408, 0.646], ["O", 0.3417, 0.6252, 0.9606], ["O", 0.3841, 0.4557, 0.8036], ["Ho", 0.7562, 0.5569, 0.7403], ["O", 0.4944, 0.4957, 0.6419], ["O", 0.7014, 0.3673, 0.8325], ["O", 0.3274, 0.7064, 0.9007], ["O", 0.8139, 0.8595, 0.696], ["Ho", 0.2016, 0.494, 0.6705], ["O", 0.3627, 0.3072, 0.7122], ["Ho", 0.8978, 0.0553, 0.6634], ["Al", 0.0959, 0.8132, 0.8633], ["Al", 0.3605, 0.4782, 0.9446], ["O", 0.473, 0.9798, 0.647], ["O", 0.6852, 0.8852, 0.9602], ["O", 0.1141, 0.0506, 0.8089], ["Al", 0.3211, 0.8256, 0.6603], ["O", 0.8351, 0.1836, 0.9612], ["Ho", 0.4495, 0.9386, 0.8713], ["O", 0.8188, 0.0658, 0.7604], ["O", 0.4613, 0.2499, 0.801], ["O", 0.1701, 0.0283, 0.692], ["Ho", 0.9879, 0.8658, 0.7168], ["Ho", 0.3383, 0.1555, 0.8904], ["O", 0.8286, 0.674, 0.9567], ["Al", 0.6367, 0.3117, 0.7945], ["Ho", 0.6966, 0.9238, 0.7248], ["Ho", 0.6437, 0.0061, 0.7909], ["O", 0.8253, 0.1214, 0.7014], ["O", 0.249, 0.76, 0.6952], ["Al", 0.6229, 0.2581, 0.8636], ["Al", 0.4462, 0.659, 0.8852], ["O", 0.3792, 0.5128, 0.8631], ["O", 0.5028, 0.4787, 0.9617], ["Al", 0.8402, 0.3376, 0.9456], ["Ho", 0.3769, 0.8767, 0.7379], ["O", 0.074, 0.6483, 0.8054], ["Al", 0.063, 0.5534, 0.7735], ["Ho", 0.2921, 0.0732, 0.7842], ["O", 0.2811, 0.3203, 0.9149], ["Ho", 0.6448, 0.6807, 0.6668], ["Ho", 0.977, 0.8281, 0.9261], ["Ho", 0.7706, 0.8193, 0.857], ["O", 0.1505, 0.9887, 0.8687], ["O", 0.3276, 0.1569, 0.6422], ["O", 0.9352, 0.0582, 0.8522], ["Ho", 0.9302, 0.9723, 0.7815], ["O", 0.6789, 0.1356, 0.8679], ["O", 0.2414, 0.2495, 0.8556], ["O", 0.3224, 0.6825, 0.6435], ["O", 0.707, 0.8702, 0.6433], ["Ho", 0.6565, 0.5363, 0.9247], ["O", 0.2452, 0.8163, 0.848], ["Al", 0.47, 0.494, 0.7175], ["O", 0.2053, 0.3313, 0.9626], ["O", 0.3521, 0.0614, 0.7391], ["O", 0.9547, 0.6596, 0.7072], ["O", 0.7382, 0.323, 0.7046], ["O", 0.1887, 0.8572, 0.6442], ["O", 0.6272, 0.5115, 0.6983], ["O", 0.4488, 0.1274, 0.855], ["O", 0.6975, 0.4834, 0.7833], ["O", 0.179, 0.6848, 0.7492], ["O", 0.3565, 0.9201, 0.7904], ["O", 0.5388, 0.8432, 0.7607], ["Ho", 0.4763, 0.3335, 0.6675], ["O", 0.1133, 0.0556, 0.7472], ["Al", 0.2577, 0.771, 0.812], ["Ho", 0.8478, 0.4953, 0.671], ["O", 0.4854, 0.6008, 0.9175], ["O", 0.6572, 0.6185, 0.8304], ["O", 0.9436, 0.772, 0.8436], ["O", 0.4402, 0.9587, 0.9626], ["O", 0.6974, 0.3514, 0.9577], ["Ho", 0.886, 0.1911, 0.8813], ["Al", 0.3067, 0.9916, 0.9447], ["Al", 0.1801, 0.0072, 0.655], ["O", 0.3906, 0.9995, 0.9106], ["O", 0.1552, 0.8399, 0.9585], ["O", 0.5579, 0.5829, 0.7482], ["O", 0.7859, 0.7235, 0.8993], ["O", 0.6896, 0.2109, 0.7762], ["O", 0.5708, 0.3584, 0.8863], ["Al", 0.2426, 0.3687, 0.8811], ["O", 0.0147, 0.5064, 0.6457], ["O", 0.0277, 0.9909, 0.6407], ["Ho", 0.6558, 0.1359, 0.6757], ["O", 0.0017, 0.0418, 0.9612], ["Ho", 0.8644, 0.2879, 0.7361], ["Ho", 0.5426, 0.6644, 0.79], ["Ho", 0.091, 0.5568, 0.9115], ["O", 0.0515, 0.4602, 0.7056], ["O", 0.4173, 0.5757, 0.6928], ["O", 0.8803, 0.3595, 0.9091], ["O", 0.5424, 0.9602, 0.7061]]}, "definitions": "The barrier for holes is the channel's valence edge less the insulator's, and that for electrons is the insulator's conduction edge less the channel's. By our own rule, the glass's valence edge passes over one filled level for every 20 anions, which in oxides usually puts it 0.2 to 0.7 eV under the highest, and with nitrogen can put it further. Its conduction edge passes over up to as many empty levels that are spread over fewer than ten atoms.", "run_times": ["r²SCAN and HSE06 on the channel's crystal in our DFT code (4 atoms): 11 s on 16 vCPUs (Intel Xeon).", "melt, quench and vibrations of the glass with PET-MAD, 6 runs (105 atoms): 2,509 to 5,559 s each on 4 vCPUs (AMD EPYC).", "r²SCAN relaxation of the glass in our DFT code, 6 runs (105 atoms): 148 to 268 s each on 16 vCPUs (AMD EPYC, Intel Xeon).", "levels of the glass in our DFT code, once with HSE06 and twice with dielectric-dependent PBE0, 6 runs (105 atoms): 164 to 646 s each on 16 vCPUs (AMD EPYC, Intel Xeon).", "melt and quench of the insulator on the channel with PET-MAD, 10 runs (287 atoms): 1,121 to 1,244 s each on 16 vCPUs (AMD EPYC).", "r²SCAN relaxation of the stack in our DFT code, 10 runs (377 atoms): 334 to 867 s each on 16 vCPUs (AMD EPYC, Intel Xeon)."]}